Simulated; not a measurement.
{"material": "amorphous N₅₂Si₄₈ at 2.539 g/cm³", "nominal_atomic_percent": {"N": 52.0, "Si": 48.0}, "how_its_cells_were_made": "Learned potentials (NEPs) cooled 6 melts of about 100 atoms (starting temperature 4000 to 4500 K) at 7.4 to 30 K/ps, at the stated density. Of several coolings of each, the amorphous one of lowest energy was annealed by the learned potential PET-MAD. The amorphous ones were 4 from NEP89 and 2 from the NEP fitted to PBEsol. VASP, in r²SCAN+rVV10 without spin, then relaxed each glass's atoms at 0 K. Springs hindered gas molecules from forming while it was hot. The density is an input. So fast a quench leaves far more dangling bonds than a real film has, and the composition may really crystallise or unmix.", "cell": "Number 5 of 6. One cell's values scatter about the glass's.", "atoms_in_the_cell": {"N": 52, "Si": 48}, "structure": {"method": "A learned potential's quench, last relaxed in r²SCAN+rVV10 by our DFT code.", "cubic_cell_side_angstrom": 11.074, "positions_angstrom": {"N": [[6.19, 1.75, 1.48], [2.18, 7.42, 9.02], [9.74, 8.71, 5.48], [1.65, 1.94, 5.0], [5.8, 3.76, 3.53], [8.72, 3.24, 8.37], [3.86, 3.01, 6.33], [3.84, 9.26, 10.26], [6.31, 10.55, 10.81], [6.66, 8.21, 9.34], [8.53, 10.28, 1.75], [6.68, 3.8, 6.19], [10.39, 1.08, 8.89], [3.09, 5.76, 7.41], [8.3, 1.36, 10.73], [3.92, 8.22, 6.35], [2.31, 10.8, 3.45], [7.49, 7.33, 5.81], [9.27, 7.67, 7.97], [0.9, 9.95, 10.07], [1.84, 0.89, 0.69], [1.68, 4.82, 5.26], [1.58, 2.77, 9.57], [4.51, 8.07, 1.74], [0.2, 3.12, 7.07], [10.97, 9.03, 3.05], [1.99, 9.17, 1.33], [8.32, 7.84, 3.3], [3.54, 2.31, 2.42], [7.29, 5.69, 8.22], [10.96, 9.8, 7.63], [4.17, 10.83, 1.46], [2.25, 7.64, 4.03], [9.49, 5.24, 6.59], [0.97, 7.44, 6.44], [4.25, 5.76, 4.91], [7.81, 9.84, 7.29], [2.5, 9.57, 7.77], [7.96, 2.08, 4.32], [10.4, 3.49, 4.44], [1.85, 0.99, 7.52], [10.56, 0.69, 3.51], [5.29, 10.36, 8.14], [7.51, 10.21, 4.57], [5.9, 3.09, 8.43], [4.3, 1.81, 10.5], [5.38, 0.94, 3.91], [3.67, 0.03, 5.84], [8.16, 5.06, 4.17], [9.0, 9.88, 9.85], [6.32, 1.12, 6.4], [10.66, 6.39, 4.21]], "Si": [[2.52, 5.7, 9.1], [1.64, 8.93, 3.01], [0.65, 4.48, 10.01], [10.56, 10.44, 9.17], [1.28, 10.53, 6.89], [6.86, 0.16, 7.71], [8.06, 10.75, 0.04], [3.29, 4.78, 6.02], [5.27, 0.68, 0.51], [8.69, 1.61, 9.02], [5.16, 2.29, 2.82], [7.52, 9.38, 2.98], [2.91, 0.84, 2.06], [2.86, 1.58, 6.21], [5.53, 2.66, 6.78], [7.46, 2.62, 0.61], [6.87, 0.77, 4.78], [3.66, 9.27, 0.9], [4.16, 10.79, 4.17], [5.24, 5.43, 3.47], [0.96, 10.44, 0.63], [5.44, 3.19, 10.1], [3.95, 7.48, 4.79], [7.27, 3.99, 7.82], [10.59, 8.3, 6.91], [4.04, 9.85, 7.01], [0.97, 0.42, 4.51], [8.22, 8.86, 8.67], [1.14, 6.5, 4.94], [9.53, 2.22, 3.5], [9.72, 5.03, 4.82], [4.04, 6.29, 1.6], [5.46, 9.54, 9.65], [4.55, 5.42, 10.49], [0.74, 3.34, 5.41], [6.2, 6.55, 9.22], [10.2, 4.21, 7.9], [8.36, 6.49, 7.08], [7.19, 3.67, 4.55], [5.17, 8.74, 3.21], [8.08, 9.06, 5.78], [0.71, 2.0, 8.28], [2.29, 9.05, 9.41], [2.58, 1.89, 10.58], [10.25, 10.48, 2.28], [9.94, 7.95, 3.95], [7.32, 6.61, 4.18], [2.53, 7.5, 7.31]]}}, "density": {"method": "It's an input.", "g_per_cm3": 2.54}, "pressure": {"method": "The static pressure at that density, in r²SCAN+rVV10 by our DFT code.", "known_error": "It was within 1.5 GPa of VASP's in 19 films. It depends on the quench, and isn't a prediction of a deposited film's stress.", "gpa": -6.4}, "thermal_conductivity": {"method": "Calculated by the harmonic theory of Allen and Feldman, in r²SCAN+rVV10 without spin, by our plane-wave PAW DFT code. That relaxed the cell's atoms again at its volume, to 0.003 eV/Å, and found its force constants by perturbation theory, at 500 eV and the k-point (¼, ¼, ¼). They were interpolated to 4×4×4 wavevectors. The long-ranged forces of the Born charges are left out in this cell, where the filled and empty levels at that k-point, which may be a defect's, lie within 0.5 eV, and the levels there are smeared by 0.05 eV. A mode's diffusivity sums its couplings to the others by the heat flux, and we gave that sum's delta function a Gaussian's standard deviation of 1.7 meV, which is four spacings of the lower half of the modes. The modes have Bose–Einstein statistics, and the structure is frozen at every temperature. Anharmonicity, the long free paths of sound waves, any electrons' heat and a film's interfaces are left out.", "known_error": "It failed its check, and can read far too low. For 17 films of silicon nitride, silicon and carbon at room temperature, it gave a median 0.7 of the measured value, and 0.4 to 1.0 for eight in ten. It told them apart no better than one constant does. Hydrogenated silicon came out at a third of the measured value, and a bulk diamond-like carbon at under a tenth. Three carbon films read 0.8 to 1.5 at room temperature, and 0.4 to 0.9 at 100 K.", "cautions": ["Some of these results are doubtful; see the notes after them."], "at_300_k_w_per_m_k": 1.11, "along_x_y_and_z_at_300_k_w_per_m_k": [1.16, 1.22, 0.939], "by_temperature_w_per_m_k": {"100 K": 0.444, "150 K": 0.695, "200 K": 0.879, "250 K": 1.01, "300 K": 1.11, "400 K": 1.23, "500 K": 1.3, "600 K": 1.34}, "notes_on_the_results": {"cautions": ["In this cell, halving or doubling the Gaussian changes the value at 100 K by 16%."]}}, "notes_on_the_results": {"remarks": ["The cells that count have small voids, as 2% of their volume lies over 2.5 Å from any atom."]}, "run_times": ["r²SCAN+rVV10 relaxation, perturbation theory and Allen–Feldman sums in our DFT code (100 atoms): 539 s on 16 vCPUs (AMD EPYC)."]}